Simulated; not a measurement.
{"material": "amorphous SiO₂/largely crystalline HfO₂ with an oxide layer of 50% Ac and 50% Sn", "family": "dipole layers between amorphous silica and largely crystalline hafnia", "design": {"dopant": "Ac", "codopant": "Sn", "share": 50}, "added_cations_1e14_per_cm2": {"Ac": 3.63, "Sn": 3.63}, "method": "Learned potentials made this structure. NEP89 quenched the two films, and PET-MAD relaxed them, and then, with every mass set to 25 u, melted the middle of the stack at 5000 K, held it at 3200 K for 4.5 ps, cooled it to 1400 K in 9 ps and then to 100 K, and relaxed it. r²SCAN at 500 eV (PAW, Γ point, dipole correction) then relaxed it for up to 12 steps, towards 0.12 eV/Å. Atoms tagged 0 stayed where the potentials put them, and those tagged 2 moved as one body. The undoped stacks' and crystalline oxides' values were calculated beforehand in the DFT code, with the same PAW files. A threshold shift is the vacuum step of a blank, which is the same stack with a layer of HfO₂, less this stack's.", "check_against_measurements": "This method missed its check: for six elements, differences between mean shifts were 0.32 V off, where 0.25 was allowed and predicting no change gives 0.44. That supports a large change's direction, and not its size. The other quantities are unchecked. No measured shift was compared for Ac. No measured shift was compared for Sn.", "limits": "There is no silicon channel, gate metal or fixed charge, and the layer was put at the interface by hand. The potentials have no explicit long-range electrostatics. PET-MAD's energies favour large dipoles more than r²SCAN's do, so it probably exaggerates differences between layers. The slab's free faces can set its gap. The melt's height is fixed by an assumed volume for each oxide, which the added thickness mostly repeats.", "note": "This is one small glass. Its step scatters from glass to glass by 0.6 to 1.2 V, depending on the layer, so only the mean of many is a prediction. A state's shares are as the DFT code divides it among the atoms, and another division would give other shares.", "zero_of_the_shifts": "The blank only adds HfO₂ to HfO₂, which should shift nothing, yet its vacuum step lies 0.26 ± 0.05 V from that of the stack with no layer, for an unknown cause. So the zero of these shifts is unsure by about that much, and those from the blank were mostly more negative than the measured ones.", "threshold_shift_of_all_cells_V": {"mean": -0.503, "standard_error": 0.077, "cells": 111, "mean_from_the_stack_with_no_layer": -0.244}, "r2SCAN": {"vacuum_step_hafnia_less_silica_eV": -2.215, "slab_gap_eV": 2.949, "highest_filled_state_shares": {"O": 0.95, "Si": 0.03, "Hf": 0.0, "Sn": 0.0, "Ac": 0.02}, "lowest_empty_state_shares": {"O": 0.57, "Si": 0.01, "Hf": 0.12, "Sn": 0.29, "Ac": 0.02}, "threshold_shift_V": 0.525, "largest_force_left_eV_per_angstrom": 0.055, "dopants": {"Ac": {"effective_coordination_number": 5.3, "oxygen_bond_angstrom": 2.536, "share_of_its_oxygens_on_Si": 0.48, "share_of_its_oxygens_on_Hf": 0.52}, "Sn": {"effective_coordination_number": 5.12, "oxygen_bond_angstrom": 2.047, "share_of_its_oxygens_on_Si": 0.21, "share_of_its_oxygens_on_Hf": 0.84}}, "Si_O_Si_bridges": 40, "oxygens_on_one_Si": 16, "O_O_bonds": 0}, "structure_from_the_learned_potentials": {"cell_angstrom": [10.5, 10.5, 29.0], "elements": "O O O O O O O O O Si O O Si Si O Si Si Si O O O O O O O Si O O O O O Si O O O O O O O O O O Si Si Si O Si O O O Si O O O Si Si O O Si Si Si O Si O Si Si O O Si O Si Si O Hf O O O O O O O Hf Hf O O O Hf Hf O Hf O O O Hf Hf O Hf O O O Hf O O O O O O Hf O O O O Hf O O Hf O Hf Hf O O O O Hf O Hf O O O O O Hf O Hf Hf O Hf Hf O Hf O Hf O O Sn O O O O Sn O Ac O O O O Ac O O O O Ac Ac O Sn Sn", "tags": "1001000100101011101011011101100011011110001100100000001011101111101100002221211212211121211222111111121212112122211111221221121112222212212221221111111111111111111111", "positions_angstrom": [[3.94, 2.655, 12.76], [7.977, 2.748, 6.708], [0.426, 9.484, 7.29], [0.117, 9.919, 14.41], [2.584, 2.646, 5.58], [4.185, 0.449, 6.041], [9.515, 9.741, 5.103], [1.537, 5.663, 9.694], [2.039, 4.202, 7.607], [7.746, 1.691, 7.903], [10.437, 3.746, 11.03], [6.371, 1.012, 7.446], [3.336, 1.794, 8.87], [0.568, 9.525, 5.664], [10.182, 4.154, 14.037], [5.082, 4.294, 8.992], [1.05, 4.877, 11.051], [9.56, 9.828, 8.078], [5.702, 9.607, 10.879], [1.297, 8.131, 5.166], [8.511, 5.998, 10.062], [4.069, 0.51, 9.482], [8.597, 4.931, 5.466], [8.891, 8.088, 11.68], [7.612, 2.247, 9.419], [0.665, 2.956, 14.663], [0.085, 3.268, 6.078], [6.484, 1.426, 15.864], [4.891, 4.063, 10.641], [8.351, 9.051, 7.322], [9.152, 0.88, 7.908], [5.559, 10.349, 6.699], [2.561, 4.584, 11.718], [6.472, 6.729, 11.509], [2.138, 6.81, 7.342], [2.741, 2.52, 10.213], [9.744, 9.34, 9.584], [6.846, 9.389, 13.422], [8.571, 5.734, 12.747], [9.245, 4.48, 8.05], [2.243, 1.184, 7.733], [7.773, 6.522, 7.417], [8.045, 6.705, 11.474], [10.432, 0.593, 13.303], [9.147, 3.828, 6.542], [1.614, 5.299, 5.284], [3.941, 10.089, 16.184], [8.038, 7.598, 5.081], [1.598, 0.23, 5.331], [6.657, 4.666, 8.677], [1.607, 3.85, 6.088], [4.051, 5.562, 8.6], [10.165, 6.702, 6.446], [6.602, 9.758, 5.56], [6.617, 10.251, 12.088], [1.216, 6.734, 6.007], [2.009, 3.697, 15.111], [0.029, 10.322, 11.862], [4.691, 9.518, 9.514], [2.69, 1.112, 6.163], [10.109, 5.662, 13.389], [0.585, 6.02, 12.144], [9.312, 9.54, 11.102], [3.766, 8.305, 9.976], [3.558, 3.33, 11.382], [8.066, 5.465, 8.598], [4.452, 2.922, 8.328], [8.04, 0.045, 11.252], [8.619, 6.443, 6.045], [5.19, 9.317, 7.931], [2.451, 5.576, 8.355], [8.099, 9.102, 5.71], [5.51, 3.91, 22.102], [4.04, 7.41, 23.489], [2.744, 2.163, 23.864], [8.069, 5.902, 15.949], [5.186, 9.16, 23.915], [3.973, 4.684, 18.548], [1.646, 3.653, 17.979], [8.039, 3.912, 21.912], [6.705, 5.644, 20.21], [6.626, 5.66, 22.393], [1.376, 2.163, 22.389], [1.466, 0.491, 18.221], [5.155, 8.911, 16.324], [6.896, 7.456, 18.229], [1.377, 9.162, 22.387], [8.171, 3.785, 19.654], [10.438, 2.16, 23.916], [2.671, 7.516, 19.763], [6.216, 1.256, 12.607], [2.745, 9.165, 23.862], [2.743, 5.666, 23.863], [4.04, 0.41, 23.492], [2.721, 3.794, 19.808], [0.003, 2.244, 15.96], [2.89, 0.524, 19.69], [4.107, 2.168, 19.325], [5.106, 5.642, 16.399], [2.768, 7.769, 13.964], [3.982, 7.298, 15.569], [2.79, 7.412, 21.905], [1.548, 9.26, 20.218], [5.185, 5.659, 23.915], [9.174, 5.791, 19.398], [7.994, 5.663, 23.868], [6.967, 2.141, 20.264], [5.521, 9.078, 18.608], [0.26, 3.913, 22.103], [6.796, 9.151, 20.251], [0.261, 7.412, 22.102], [10.438, 9.162, 23.915], [9.291, 7.412, 23.495], [9.292, 9.021, 19.649], [9.287, 3.685, 17.937], [5.193, 2.068, 14.236], [1.641, 2.135, 20.275], [0.313, 9.308, 18.364], [4.039, 3.909, 23.493], [8.04, 0.412, 21.91], [2.456, 6.202, 16.241], [7.996, 2.164, 23.87], [8.041, 7.411, 21.91], [0.04, 2.108, 18.005], [1.938, 5.639, 20.272], [6.627, 2.162, 22.395], [4.037, 9.34, 19.894], [6.642, 0.355, 18.322], [1.22, 7.478, 18.44], [2.79, 0.412, 21.906], [5.512, 0.412, 22.103], [9.292, 0.41, 23.493], [0.261, 0.412, 22.099], [1.375, 5.663, 22.389], [3.086, 4.324, 16.648], [5.186, 2.161, 23.919], [6.628, 9.161, 22.392], [8.143, 0.482, 19.74], [5.514, 7.411, 22.102], [9.29, 3.911, 23.496], [7.995, 9.164, 23.868], [8.123, 7.378, 19.865], [2.787, 3.912, 21.908], [10.437, 5.662, 23.917], [5.556, 2.042, 17.724], [10.436, 6.721, 14.562], [5.192, 6.62, 14.081], [4.019, 0.498, 14.898], [9.347, 0.392, 17.883], [5.706, 5.7, 18.388], [4.152, 0.263, 17.664], [4.19, 6.955, 11.8], [4.342, 7.27, 18.573], [4.473, 2.942, 16.213], [9.43, 2.09, 19.819], [8.95, 1.179, 13.567], [10.155, 5.784, 17.1], [0.957, 1.837, 13.492], [6.592, 3.806, 18.228], [10.283, 8.473, 16.57], [6.399, 3.728, 13.924], [8.031, 10.236, 15.398], [8.225, 2.792, 11.544], [2.659, 9.055, 16.226], [6.57, 5.392, 14.894], [1.104, 8.318, 15.006]]}, "structure_after_r2SCAN": {"cell_angstrom": [10.5, 10.5, 29.0], "elements": "O O O O O O O O O Si O O Si Si O Si Si Si O O O O O O O Si O O O O O Si O O O O O O O O O O Si Si Si O Si O O O Si O O O Si Si O O Si Si Si O Si O Si Si O O Si O Si Si O Hf O O O O O O O Hf Hf O O O Hf Hf O Hf O O O Hf Hf O Hf O O O Hf O O O O O O Hf O O O O Hf O O Hf O Hf Hf O O O O Hf O Hf O O O O O Hf O Hf Hf O Hf Hf O Hf O Hf O O Sn O O O O Sn O Ac O O O O Ac O O O O Ac Ac O Sn Sn", "tags": "1001000100101011101011011101100011011110001100100000001011101111101100002221211212211121211222111111121212112122211111221221121112222212212221221111111111111111111111", "positions_angstrom": [[3.879, 2.637, 12.66], [7.977, 2.748, 6.708], [0.426, 9.484, 7.29], [0.25, 9.937, 14.211], [2.584, 2.646, 5.58], [4.185, 0.449, 6.041], [9.515, 9.741, 5.103], [1.552, 5.7, 9.68], [2.039, 4.202, 7.607], [7.746, 1.691, 7.903], [10.411, 3.698, 10.901], [6.371, 1.012, 7.446], [3.338, 1.824, 8.833], [0.568, 9.525, 5.664], [10.094, 4.122, 13.86], [5.085, 4.29, 8.969], [0.99, 4.842, 10.959], [9.56, 9.828, 8.078], [5.619, 9.509, 10.81], [1.297, 8.131, 5.166], [8.57, 5.993, 10.034], [4.131, 0.592, 9.464], [8.597, 4.931, 5.466], [8.9, 8.053, 11.671], [7.566, 2.262, 9.39], [0.666, 2.946, 14.401], [0.085, 3.268, 6.078], [6.512, 1.435, 15.601], [4.818, 4.09, 10.606], [8.351, 9.051, 7.322], [9.152, 0.88, 7.908], [5.559, 10.349, 6.699], [2.47, 4.57, 11.695], [6.436, 6.766, 11.275], [2.138, 6.81, 7.342], [2.682, 2.551, 10.137], [9.739, 9.206, 9.523], [6.874, 9.327, 13.286], [8.422, 5.744, 12.705], [9.245, 4.48, 8.05], [2.243, 1.184, 7.733], [7.773, 6.522, 7.417], [7.994, 6.729, 11.373], [10.477, 0.579, 13.103], [9.147, 3.828, 6.542], [1.614, 5.299, 5.284], [3.94, 10.041, 15.859], [8.038, 7.598, 5.081], [1.598, 0.23, 5.331], [6.657, 4.666, 8.677], [1.607, 3.85, 6.088], [4.051, 5.562, 8.6], [10.165, 6.702, 6.446], [6.602, 9.758, 5.56], [6.596, 10.162, 11.953], [1.216, 6.734, 6.007], [1.993, 3.754, 14.768], [0.034, 10.292, 11.684], [4.616, 9.552, 9.461], [2.69, 1.112, 6.163], [10.013, 5.633, 13.229], [0.436, 6.007, 11.973], [9.294, 9.481, 11.017], [3.553, 8.432, 9.825], [3.482, 3.347, 11.313], [8.066, 5.465, 8.598], [4.45, 2.944, 8.281], [7.999, -0.051, 11.096], [8.619, 6.443, 6.045], [5.19, 9.317, 7.931], [2.451, 5.576, 8.355], [8.099, 9.102, 5.71], [5.48, 3.856, 21.679], [4.011, 7.357, 23.066], [2.715, 2.11, 23.441], [8.019, 5.832, 15.684], [5.157, 9.106, 23.492], [4.019, 4.649, 18.196], [1.678, 3.649, 17.606], [8.01, 3.858, 21.489], [6.661, 5.616, 19.8], [6.597, 5.606, 21.97], [1.346, 2.109, 21.966], [1.507, 0.42, 17.817], [5.167, 8.884, 15.983], [6.888, 7.421, 17.82], [1.347, 9.108, 21.964], [8.17, 3.745, 19.265], [10.408, 2.106, 23.493], [2.677, 7.453, 19.341], [6.195, 1.174, 12.434], [2.716, 9.111, 23.439], [2.714, 5.612, 23.44], [4.01, 0.356, 23.069], [2.744, 3.752, 19.395], [0.09, 2.212, 15.713], [2.905, 0.467, 19.273], [4.117, 2.123, 18.966], [5.101, 5.553, 15.988], [2.758, 7.74, 13.66], [4.013, 7.265, 15.227], [2.76, 7.358, 21.482], [1.541, 9.208, 19.82], [5.155, 5.606, 23.492], [9.156, 5.721, 19.086], [7.965, 5.609, 23.445], [6.923, 2.078, 19.838], [5.509, 9.022, 18.22], [0.23, 3.859, 21.68], [6.775, 9.081, 19.859], [0.231, 7.359, 21.679], [10.409, 9.108, 23.492], [9.261, 7.358, 23.072], [9.273, 8.956, 19.265], [9.324, 3.62, 17.618], [5.214, 2.023, 14.002], [1.604, 2.09, 19.823], [0.317, 9.269, 18.009], [4.009, 3.856, 23.07], [8.01, 0.358, 21.487], [2.469, 6.198, 15.903], [7.967, 2.11, 23.446], [8.012, 7.357, 21.487], [0.112, 2.085, 17.75], [1.944, 5.59, 19.872], [6.598, 2.108, 21.972], [4.02, 9.27, 19.506], [6.671, 0.268, 17.933], [1.21, 7.425, 18.064], [2.76, 0.358, 21.483], [5.482, 0.358, 21.68], [9.263, 0.356, 23.07], [0.232, 0.358, 21.676], [1.346, 5.61, 21.966], [3.12, 4.32, 16.27], [5.157, 2.107, 23.496], [6.598, 9.108, 21.969], [8.149, 0.43, 19.348], [5.484, 7.357, 21.678], [9.26, 3.857, 23.073], [7.966, 9.11, 23.444], [8.107, 7.324, 19.454], [2.758, 3.858, 21.485], [10.408, 5.608, 23.494], [5.591, 1.997, 17.384], [10.422, 6.698, 14.36], [5.214, 6.615, 13.742], [4.016, 0.438, 14.575], [9.394, 0.377, 17.586], [5.74, 5.653, 17.938], [4.168, 0.22, 17.336], [4.072, 6.923, 11.481], [4.343, 7.217, 18.146], [4.44, 2.864, 15.917], [9.407, 2.049, 19.515], [8.988, 1.124, 13.4], [10.206, 5.706, 16.753], [0.961, 1.859, 13.216], [6.614, 3.763, 17.838], [10.248, 8.453, 16.253], [6.44, 3.678, 13.596], [8.104, 10.17, 15.209], [8.184, 2.768, 11.536], [2.67, 9.0, 15.942], [6.638, 5.404, 14.45], [1.133, 8.271, 14.735]]}, "run_times": ["melt and quench of 2 cells with the learned potential PET-MAD, 64 runs (166 atoms): 2,729 to 7,114 s each on 4 vCPUs (AMD EPYC, Intel Xeon).", "r²SCAN relaxation, 127 runs (166 atoms): 375 to 3,554 s each on 16 vCPUs (AMD EPYC, Intel Xeon).", "HSE06 single point, 3 runs (166 atoms): 745 to 1,917 s each on 16 vCPUs (AMD EPYC, Intel Xeon)."]}